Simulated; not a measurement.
{"material": "amorphous Hf₅₅Zr₂₆Ti₁₉ oxide", "nominal_atomic_percent": {"Hf": 18.33, "O": 66.67, "Ti": 6.33, "Zr": 8.67}, "how_its_cells_were_made": "The learned potential PET-MAD-S 1.6 cooled 6 melts of about 100 atoms (starting temperature 4200 to 4500 K) at 92 to 300 K/ps, with its pressure corrected to DFT's, to 45% of their starting temperature, and then to 300 K in a few ps. VASP, in r²SCAN+rVV10 without spin, then relaxed each glass's atoms and volume at 0 K. Springs kept the hot anions from pairing. So fast a quench leaves more disorder than a real glass has, and the composition may really crystallise or unmix.", "cell": "Number 3 of 6. One cell's values scatter about the glass's.", "atoms_in_the_cell": {"Hf": 19, "O": 68, "Ti": 6, "Zr": 9}, "structure": {"method": "A learned potential's quench, last relaxed in r²SCAN+rVV10 by our DFT code.", "cubic_cell_side_angstrom": 10.675, "positions_angstrom": {"Hf": [[9.26, 6.92, 7.29], [10.06, 5.24, 3.53], [2.67, 1.67, 9.55], [6.99, 6.4, 1.15], [9.33, 9.76, 5.18], [0.27, 9.95, 8.63], [4.81, 3.2, 6.99], [7.7, 1.44, 8.13], [4.05, 1.17, 2.5], [0.26, 4.52, 10.24], [1.63, 6.31, 7.91], [4.85, 5.26, 3.11], [1.44, 7.67, 4.88], [4.27, 9.28, 4.79], [2.29, 3.86, 4.9], [7.9, 4.2, 6.07], [9.92, 1.98, 3.55], [8.11, 9.28, 10.03], [2.02, 3.47, 1.84]], "O": [[3.33, 7.56, 3.66], [2.49, 4.6, 0.25], [0.53, 3.53, 3.32], [3.83, 10.54, 9.26], [1.15, 0.4, 10.27], [6.42, 2.89, 5.2], [9.07, 5.84, 5.38], [8.26, 8.16, 6.1], [10.3, 9.19, 0.06], [6.54, 8.57, 0.69], [4.91, 3.17, 2.87], [10.56, 5.18, 8.1], [2.96, 7.16, 6.35], [6.76, 10.31, 8.84], [1.04, 5.73, 4.52], [4.17, 4.74, 5.34], [10.31, 8.22, 4.3], [2.24, 9.62, 4.63], [1.57, 3.28, 9.09], [9.73, 3.05, 9.22], [7.99, 1.14, 3.97], [1.16, 8.34, 1.91], [7.78, 9.21, 3.73], [7.51, 2.39, 9.99], [5.23, 0.43, 4.48], [1.83, 8.61, 8.68], [6.83, 3.33, 7.73], [8.76, 3.68, 4.17], [2.9, 4.77, 3.08], [4.93, 8.34, 8.19], [3.23, 2.05, 0.83], [2.59, 2.08, 3.54], [10.41, 0.71, 1.95], [0.66, 6.56, 9.94], [7.97, 0.19, 6.39], [9.25, 0.42, 9.13], [8.67, 2.58, 1.89], [0.18, 9.97, 6.61], [0.46, 7.33, 6.69], [0.75, 2.51, 5.56], [4.9, 5.08, 7.89], [10.67, 0.4, 4.46], [2.53, 10.44, 1.85], [6.1, 7.07, 2.94], [6.48, 5.65, 5.33], [0.3, 5.42, 1.65], [6.41, 5.16, 10.16], [8.01, 5.45, 7.84], [6.85, 4.73, 2.41], [1.89, 4.58, 6.82], [5.76, 1.22, 7.12], [3.78, 10.22, 6.53], [4.77, 5.74, 1.16], [3.67, 8.24, 0.48], [4.63, 9.65, 2.71], [0.4, 2.86, 0.76], [8.16, 10.62, 0.85], [9.06, 2.67, 6.8], [3.25, 2.29, 6.11], [1.4, 1.07, 7.85], [8.92, 4.92, 0.01], [8.48, 7.36, 0.02], [8.74, 6.61, 2.59], [4.22, 2.9, 8.96], [9.36, 8.54, 8.48], [6.03, 1.14, 1.93], [5.66, 8.09, 5.49], [3.3, 6.49, 9.16]], "Ti": [[5.03, 10.21, 7.95], [3.47, 8.35, 9.37], [3.06, 8.61, 2.1], [6.69, 1.04, 5.34], [0.8, 10.18, 1.21], [7.8, 4.24, 9.41]], "Zr": [[4.84, 6.45, 6.46], [10.33, 7.21, 0.85], [4.28, 4.89, 9.98], [7.56, 7.21, 4.39], [9.37, 1.74, 0.22], [0.35, 3.17, 7.47], [6.93, 2.82, 2.91], [1.73, 0.64, 5.8], [6.74, 9.91, 2.14]]}}, "density": {"method": "The volume that VASP's r²SCAN+rVV10 gave after the learned potential's quench.", "known_error": "It was 4% from the measured density (root mean square) in 45 oxide glasses and dense films.", "g_per_cm3": 7.63}, "thermal_conductivity": {"method": "Calculated by the harmonic theory of Allen and Feldman, in r²SCAN+rVV10 without spin, by our plane-wave PAW DFT code. That relaxed the cell's atoms again at its volume, to 0.003 eV/Å, and found its force constants by perturbation theory, at 500 eV and Γ. They were interpolated to 4×4×4 wavevectors, with the long-ranged forces of the Born charges. A mode's diffusivity sums its couplings to the others by the heat flux, and we gave that sum's delta function a Gaussian's standard deviation of 1.1 meV, which is four spacings of the lower half of the modes. The modes have Bose–Einstein statistics, and the structure is frozen at every temperature. Anharmonicity, the long free paths of sound waves, any electrons' heat and a film's interfaces are left out.", "known_error": "It usually reads low, and it failed its check on films. For about 55 bulk oxide glasses at room temperature, it gave a median 0.8 of the measured value, and 0.65 to 1.1 for eight in ten. About a quarter of those were measured as diffusivities, which we multiplied by our own heat capacities. For 19 oxide and nitride films the median was 0.8 too, but that range was 0.5 to 1.6, and it predicted the changes between one laboratory's films no better than assuming none. In–Zn and In–Ga–Zn oxides read 0.45 to 0.75, and no oxide of Hf or Zr could be checked. Other temperatures are nearly unchecked, and the cold values can be much lower still, as Si₃N₄'s was at 100 K.", "at_300_k_w_per_m_k": 0.914, "along_x_y_and_z_at_300_k_w_per_m_k": [0.916, 0.909, 0.916], "by_temperature_w_per_m_k": {"100 K": 0.411, "150 K": 0.594, "200 K": 0.736, "250 K": 0.84, "300 K": 0.914, "400 K": 1.01, "500 K": 1.06, "600 K": 1.09}}, "dielectric_response": {"method": "Perturbation theory in r²SCAN+rVV10 by our DFT code, on a shifted 2×2×2 mesh, with the ions' part from the harmonic modes at Γ. One soft mode can dominate that part in a cell.", "known_error": "These weren't themselves checked against measurements. In 356 oxide cells both constants were a median 2% above those of a method in VASP, whose static constant erred by about 25% against measured oxides. That one was 1.6 to 1.8 times too high for five of nine films with much La or Zr, and only 0.4 to 0.6 of the four highest measured constants, those of Nb₂O₅, SrTa₂O₆, LaLuO₃ and a bismuth borate.", "electronic_dielectric_constant": 4.74, "static_dielectric_constant": 21.7, "mean_born_charges_e": {"Hf": 5.14, "O": -2.54, "Ti": 4.68, "Zr": 5.2}}, "notes_on_the_results": {"remarks": ["1 of the 6 melts showed Bragg peaks at first, and ended amorphous only when cooled again, faster."]}, "run_times": ["r²SCAN+rVV10 relaxation, perturbation theory with a field and Allen–Feldman sums in our DFT code (102 atoms): 681 s on 16 vCPUs (AMD EPYC)."]}